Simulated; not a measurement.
{"formula": "Hf3GeO8", "space_group": "I-42m", "property": "point defect", "of": {"defect": "Tb on Hf's site", "site": ["Hf", "2a", 0, 0, 0]}, "method": {"name": "r²SCAN supercell at one k-point, searched from several starting structures in PBEsol, relaxed in VASP, given its energies by single points in our DFT code, corrected for its size, and set against HSE06's band edges, with the 4f electrons of Tb held in the core, as many as Tb³⁺ has", "program": "VASP 6.6.1 for the supercells' structures, with our DFT code for their energies, our DFT code for the band edges and the permittivity, and pydefect 0.10.1 for the correction", "known_error": "This sort of defect wasn't checked systematically, but donors' levels deeper than 0.1 eV were 0.4 eV from measured ones on average, and anion vacancies' 0.6 eV; any level at which the 4f shell of Tb gains or loses an electron is missing, and so is any charge that needs one, and localised holes were up to 0.8 eV too deep; formation energies were 0.5 eV off for Schottky and Frenkel pairs, nearly all in halides, and a like calculation of neutral oxygen vacancies was 0.8 eV off. All those tests but the oxygen vacancies' had VASP's energies for the supercells, and not our DFT code's. The cells weren't relaxed again in our DFT code, which would usually change the energies only slightly. A capture's relaxation and emission peak are more sensitive to that."}, "notes": ["The 4f electrons of Tb are held in the core, so any band edge, level or trapping that they would bring is left out.", "The remaining notes are on the crystal's structure and ground state.", "The gap in r²SCAN is typically 20 to 30% too narrow, by our tests."], "structure": {"cell": {"a": 4.984, "c": 10.442}, "sites": [["Hf", "2a", 0, 0, 0], ["Hf", "4d", 0, 0.5, 0.25], ["Ge", "2b", 0, 0, 0.5], ["O", "8i", 0.1966, 0.1966, 0.1599], ["O", "8i", 0.2148, 0.2148, 0.4113]], "relaxed_in": "r²SCAN", "starting_structure": "a calculated one from the Materials Project"}, "values": {"host_band_gap_eV": 6.38, "stable_charges": null, "transition_levels": [{"charges": "+1/0", "above_valence_band_eV": null, "below_conduction_band_eV": null}, {"charges": "0/-1", "above_valence_band_eV": null, "below_conduction_band_eV": null}], "formation_energy_with_fermi_level_at_valence_band_top_eV": {"+1": null, "0": 1.9, "-1": 2.62}, "formation_energy_with_fermi_level_in_mid_gap_eV": -0.57, "growth_for_these_energies": {"favours_the_defect": "most", "chemical_potentials_from_elements_at_0_K_eV": {"Tb": -8.48, "Hf": -9.21}, "in_equilibrium_with": ["the phases into which the crystal would decompose, in its place", "O₂ gas at 1000 K and 1 bar", "solid HfO₂ from the Materials Project", "solid Tb₂Ge₂O₇ from the Materials Project"]}, "unpaired_electrons_outside_4f_shells": {"+1": null, "0": 1, "-1": 0}, "capture_of_a_carrier": {"charge_before": 0, "captures": "electron", "zero_phonon_line_eV": 5.66, "relaxation_energy_eV": 1.15, "mean_phonon_energy_meV": 48, "huang_rhys_factor": 23.8, "classical_barrier_to_nonradiative_capture_eV": 4.41, "emission_peak_if_radiative_eV": 4.51, "emission_width_at_300_K_eV": 0.65}}, "ground_state": {"method": "r²SCAN", "program": "our DFT code", "energy_above_hull_meV_per_atom": 12, "magnetic_order": "none"}, "notes_on_the_results": {"notes": ["Charges from +1 to −1 were calculated, in a supercell of 60 atoms whose images lie 9.5 Å apart. There, at one mean-value k-point, away from Γ, VASP relaxed eight defect structures with PBEsol, and then, with r²SCAN, the best at each charge that the defect held. A relaxation stops, often at its first step in the second functional, once it is predicted to gain under 4 meV more in the first or 8 meV in the second, and that gain is counted. One that runs out of steps may have up to 50 meV left. The size correction (after Kumagai and Oba) uses a static permittivity of 15 to 26 by axis. Of two sites it is on the one that is lowest at a charge of −1, by 0.25 eV in PBEsol. Its other charges were started only there, and on another site its levels may differ.", "Aligned by the mean electrostatic potential, HSE06's valence-band top lies 0.73 eV below r²SCAN's, and its conduction-band bottom 0.47 eV above r²SCAN's, whose gap is 5.18 eV with the supercell's settings. These values leave out spin–orbit coupling, which narrows the ground state's gap by 0.04 eV. Unless it is said below, a deep level stays put while those edges move, so its depth changes by that edge's shift.", "The formation energies and levels are from single points in our DFT code with r²SCAN, at the same k-point, on the structures that VASP relaxed: the perfect cell's and the defect's at charges of +1 and −1, and also as the trapped hole distorts it. The elements' energies are our DFT code's too, as the chemical potentials are. The structures, the spins, the orbitals that decide which states count and the relaxation that follows a capture are VASP's. So are r²SCAN's own gap and band edges above, and the energy by which the perfect crystal traps a carrier, which therefore compares only roughly with the energies here. Our DFT code holds the 4f electrons of Tb in the core too, with an f projector that was set by agreement with VASP.", "The level (+1/0) isn't settled, since if the localised hole comes out too deep, it comes out too near the valence band. At the level (0/−1) the hole is localised on a single O (one with 3 Hf neighbours). Its energy is taken from the orbital that it empties, in the distorted cell with that orbital filled, since r²SCAN would spread it out, and moves with the valence-band top from r²SCAN to HSE06.", "At a charge of −1, it has 8 O at 2.28 to 2.33 Å, where Hf had 8 O at 2.17 to 2.21 Å. At a charge of +1, it has 8 O at 2.24 to 2.43 Å, where Hf had 8 O at 2.17 to 2.21 Å, and 2 O atoms have moved 0.7 Å off their sites. At a charge of 0 the defect has the localised hole. 60% of its orbital is on one O, with 16% on another O nearby. The first O's 3 bonds to Hf, of 2.03 to 2.17 Å, lengthen by 0.10 Å. Farther out, one O at 2.69 Å moves most, by 0.23 Å inwards.", "These energies put the crystal 12 meV per atom above its competing phases of other formulas, which is within the functional's error, so it is taken as level with them, which narrows the chemical potentials' range or fixes them.", "At a charge of 0 the defect can capture an electron from the conduction-band bottom, which frees 5.66 eV. The atoms then move, by 3.2 amu^½ Å in mass-weighted distance, and give 1.15 eV to phonons, so the emission peaks at 4.51 eV. Of that relaxation, 0.37 eV is the correction for the cell's size, mostly for the ions' polarisation beyond it. The motion and its forces are only those within the cell. By the forces that set off that motion, the phonons' mean energy is 48 meV, and so the Huang–Rhys factor is 24. That makes the band 0.56 eV wide at half its height in the cold, and 0.65 eV at 300 K. The two states' parabolas cross 4.4 eV up, which is the classical barrier to capture without light. Any error in HSE06's gap passes into these energies. Stiff modes rule the phonons' mean energy, so the Huang–Rhys factor is a lower bound. This isn't the light of a transition within Tb's own d or f shells, which wasn't calculated. The electron is taken from its band's edge, though by this method it first traps itself in this crystal, by 0.90 eV, which would lower the zero-phonon line by as much. In our tests in GaN, this method's emission peaks were 0.15 to 0.9 eV too low.", "By this method a hole also traps itself in the perfect crystal, by 0.49 eV, so no more than the rest of its depth binds it to the defect.", "O₂ is taken as no richer than at 1000 K and 1 bar, and all else is at 0 K. With the Fermi level less than 3.76 eV below the conduction-band bottom its energy is below zero, so it would form until it had pushed the Fermi level back.", "The charge 0 may not be stable, since its hole moves with a band edge that may lie far beyond HSE06's. This Tb has no valence electron left to give once the defect's charge is −1, so at +1 the further holes are on the host's atoms, some of which may have formed a new bond. Only the nearest neighbours are listed, so longer bonds may be left out. HSE06 often makes so wide a gap too narrow, by a few tenths of an eV or, in the widest, by over 2 eV, so levels may lie further from one edge or both than is given, and one just inside the true gap may be missed. The edges' error also passes into the formation energies of charged states, and of those with a shallow or localised carrier.", "With two or more holes, this defect may have a lower structure than the search found, since two O atoms can then bond, and not every pair was tried. So the values that this is likeliest to change aren't given, and the others are for the structures that were found."]}, "run_times": {"this_property": ["Our DFT code, HSE06 single point with band energies (12 atoms, 75 k-points, bands at 6 k-points): 70 s on 16 vCPUs (AMD EPYC).", "Our DFT code, r²SCAN single point with band energies, 2 runs (12 atoms, 147 k-points): 12 s (bands at 4 k-points) and 15 s (bands at 15 k-points) on 4 vCPUs (Intel Xeon).", "Our DFT code, r²SCAN DFPT Γ-point phonons, permittivity and Born charges with their ground state (12 atoms, 75 k-points, further k-points of its own for the field's response): 65 s on 4 vCPUs (Intel Xeon 6975P-C).", "pydefect, finite-size charge corrections, 15 runs: 2 to 5 s each on 4 vCPUs, summing to 47 s.", "Our DFT code, r²SCAN single point, 3 runs (60 atoms, 1 k-point, charged cell): 6 to 7 s each on 16 vCPUs (Intel Xeon), summing to 19 s.", "Our DFT code, r²SCAN single point (60 atoms, 1 k-point): 32 s on 4 vCPUs (Intel Xeon).", "Its runs, timed or not, include those on the perfect crystal, and any on an element, but not those behind its hull of competing phases."]}}